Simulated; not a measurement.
{"formula": "IrSbP", "space_group": "P2_1/c", "property": "lattice thermal conductivity", "of": {"temperature_K": 600}, "method": {"name": "the phonons' Boltzmann equation with three-phonon, four-phonon and isotope scattering, and wave-like tunnelling between branches, on forces from r²SCAN", "program": "The DFT code, phono3py 4.13 and FourPhonon 1.3, with our own scripts for the force constants", "known_error": "In our test of r²SCAN near 300 K on 44 crystals that are bonded in three dimensions, it lay typically 13% above single crystals' measured values and 50% above polycrystals', and one in ten was off by a factor of 2."}, "notes": ["Sb and P are ordered here on sites with like surroundings, over which a real sample may mix them at random. The conductivity is the ordered model's. Scattering by disorder is left out, so the disordered alloy's may be several times lower, above all where it mixes unlike masses.", "The conductivity is a mean over directions, for the perfect lattice as it is at 0 K, whether or not that survives to this temperature.", "The force constants were fitted to the forces in 118 randomly displaced supercells, with Born charges found by perturbation theory with r²SCAN.", "The strongest bonds set the cubic forces' share, which says little of a loosely held atom.", "The carriers' medians are weighted by the heat that each mode carries, and that of the free path needn't be the product of the other two. These medians follow whichever modes still carry the heat, so more scattering can raise them.", "Branches are counted from the lowest at each wavevector.", "The phonons' mesh has 729 wavevectors, and a listed mode's share of the heat is that of all its equivalent wavevectors together. The modes nearest Γ also stand for the longer waves that the mesh misses, so their shares, and those of the lowest frequencies, depend on the mesh.", "Tunnelling between branches is in the conductivity, and is left out of the shares of the heat and of the medians.", "The grains' walls are taken to scatter every phonon. The values by axis within one grain include tunnelling.", "Wavevectors q are in the reciprocal axes of the conventional cell.", "The values leave out spin–orbit coupling."], "caution": "The crystal's structure or ground state is in some doubt; see the notes after the results.", "values": {"conductivity_W_per_m_K": 16, "conductivity_by_axis_W_per_m_K": {"a": 15, "b": 16, "c": 17}, "principal_conductivities_W_per_m_K": [15, 16, 17], "isotopically_pure_conductivity_W_per_m_K": 16, "conductivity_in_100_nm_grains_W_per_m_K": 8.6, "conductivity_by_axis_within_one_100_nm_grain_W_per_m_K": {"a": 8.0, "b": 9.1, "c": 8.6}, "frequency_below_which_heat_is_carried_in_100_nm_grains_cm-1": {"50%": 87, "90%": 141}, "percent_of_heat_by_the_lowest_three_branches_in_100_nm_grains": 66, "lattice_thermal_diffusivity_mm2_per_s": 7.3, "isochoric_heat_capacity_MJ_per_m3_K": 2.16, "heat_carriers": {"median_free_path_nm": 83, "median_speed_km_per_s": 2.8, "median_lifetime_ps": 28, "percent_of_heat_capacity_that_carries_half_the_heat": 2.1}, "frequency_below_which_heat_is_carried_cm-1": {"50%": 73, "90%": 127}, "percent_of_heat_by_frequency_cm-1": {"0 to 20": 5, "20 to 40": 13, "40 to 60": 15, "60 to 80": 24, "80 to 100": 19, "100 to 120": 10, "120 to 140": 8, "140 to 160": 3, "over 160": 3}, "percent_of_heat_by_branch": {"1": 32, "2": 23, "3": 23, "4": 4, "5": 4, "6": 3, "7 to 36": 11}, "modes_that_carry_the_most_heat": [{"branch": 3, "at": "q = (1/9, 0, −1/9)", "equivalent_wavevectors": 2, "frequency_cm-1": 37, "speed_km_per_s": 5.1, "lifetime_ps": 130, "percent_of_heat": 2.0}, {"branch": 1, "at": "q = (0, 1/9, 0)", "equivalent_wavevectors": 2, "frequency_cm-1": 17, "speed_km_per_s": 2.8, "lifetime_ps": 280, "percent_of_heat": 1.2}, {"branch": 1, "at": "q = (1/9, 0, 0)", "equivalent_wavevectors": 2, "frequency_cm-1": 18, "speed_km_per_s": 2.8, "lifetime_ps": 260, "percent_of_heat": 1.2}, {"branch": 1, "at": "q = (0, 0, 1/9)", "equivalent_wavevectors": 2, "frequency_cm-1": 19, "speed_km_per_s": 3.1, "lifetime_ps": 210, "percent_of_heat": 1.2}, {"branch": 3, "at": "q = (0, 1/9, 1/9)", "equivalent_wavevectors": 4, "frequency_cm-1": 48, "speed_km_per_s": 5.3, "lifetime_ps": 41, "percent_of_heat": 1.2}, {"branch": 3, "at": "q = (0, 0, 1/9)", "equivalent_wavevectors": 2, "frequency_cm-1": 36, "speed_km_per_s": 5.5, "lifetime_ps": 65, "percent_of_heat": 1.2}, {"branch": 3, "at": "q = (1/9, 1/9, 0)", "equivalent_wavevectors": 4, "frequency_cm-1": 47, "speed_km_per_s": 5.2, "lifetime_ps": 41, "percent_of_heat": 1.1}, {"branch": 2, "at": "q = (1/9, 1/9, −1/9)", "equivalent_wavevectors": 4, "frequency_cm-1": 31, "speed_km_per_s": 3.3, "lifetime_ps": 88, "percent_of_heat": 1.0}], "heat_capacity_weighted_anharmonic_linewidth_percent_of_frequency": 0.83, "cubic_forces_at_classical_thermal_displacements_percent_of_harmonic": 17, "four_phonon_percent_of_heat_carrying_phonons_scattering": 5, "tunnelling_percent_of_conductivity": 1}, "structure": {"cell": {"a": 6.246, "b": 6.19, "c": 6.265, "beta": 112.44}, "sites": [["Ir", "4e", 0.2058, 0.0168, 0.2018], ["Sb", "4e", 0.3434, 0.623, 0.1372], ["P", "4e", 0.1487, 0.136, 0.8254]], "relaxed_in": "r²SCAN", "starting_structure": "a calculated one from the Alexandria database"}, "ground_state": {"method": "r²SCAN", "program": "dft", "energy_above_hull_meV_per_atom": 0, "magnetic_order": "none"}, "notes_on_the_results": {"notes": ["The direction of the lowest principal value lies 4° from the normal to b and c.", "The conductivity would be 7% higher without four-phonon scattering, and unchanged in the relaxation-time approximation.", "Our own correction for the longest sound waves, which phono3py's mesh samples poorly, gives 9% of the conductivity.", "By the fitted force constants, the lowest optical mode at Γ is 101 cm⁻¹, with 55% of its kinetic energy on Sb and 39% on Ir; and the lowest mode of the waves that double the cell, at q = (1/2, 0, 0), is 63 cm⁻¹, moving the atoms mostly along c, with 59% of its kinetic energy on Ir and 31% on Sb. A mode can be low because its atoms are heavy, so these shares needn't show which atom is held most loosely.", "A separate calculation of its harmonic spectrum, by frozen waves, found no imaginary mode at its own wavevectors.", "The remaining notes are on the crystal's structure and ground state.", "Without spin–orbit coupling, a narrow gap in r²SCAN of a compound of Sb, Te, Hg or Tl can be too wide as well as too narrow."]}, "run_times": {"this_property": ["Drawing of randomly displaced supercells: 1 s on 4 vCPUs (AMD EPYC).", "r²SCAN single point, 98 runs: from 8 s (48 atoms, 9 k-points) to 33 s (60 atoms, 12 k-points) on 16 vCPUs (AMD EPYC), summing to 24 min.", "r²SCAN single point, 24 runs: from 18 s (36 atoms, 9 k-points) to 26 s (48 atoms, 6 k-points) on 4 vCPUs (AMD EPYC), summing to 8.5 min.", "r²SCAN DFPT permittivity and Born charges with their ground state (12 atoms, 5×5×5 k-mesh, further k-points of its own for the field's response): 1.8 min on 16 vCPUs (AMD EPYC).", "phono3py and FourPhonon, phonon Boltzmann transport with three-phonon scattering and randomly sampled four-phonon processes, after a fit of force constants to given forces (12 atoms, 729 three-phonon q-points): 7.0 min on 16 vCPUs (AMD EPYC).", "Together these used 9.4 vCPU-hours."]}}